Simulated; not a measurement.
{"formula": "NbRhZn", "space_group": "Imm2", "property": "plasma frequency and Fermi velocity", "method": {"name": "r²SCAN", "program": "The DFT code and BoltzTraP2 26.3.1", "known_error": "In our tests on 28 metals, its plasma frequencies missed the measured ones by 13% in the median and were mostly too high, most of all in the magnets Fe and FeSn, at 1.7 and 2.6 times the measured."}, "notes": ["BoltzTraP2 interpolated the bands from 711 irreducible k-points. The sums over the Fermi surface are at 300 K, without spin–orbit coupling. The plasma frequency is Drude's, unscreened. All electrons are taken to have one mean free path λ, which isn't calculated. Correlations that make electrons heavier are left out."], "structure": {"cell": {"a": 2.833, "b": 3.862, "c": 8.215}, "sites": [["Nb", "2a", 0, 0, 0], ["Rh", "2a", 0, 0, 0.3261], ["Zn", "2a", 0, 0, 0.6708]], "relaxed_in": "r²SCAN", "starting_structure": "a calculated one from the Alexandria database"}, "values": {"plasma_frequency_eV": 5.07, "rms_fermi_velocity_1e5_m_per_s": 5.37, "resistivity_times_mean_free_path_1e-16_ohm_m2": 10.7, "lowest_plasma_frequency_eV": 3.57, "highest_plasma_frequency_eV": 5.93, "resistivity_times_mean_free_path_along_best_axis_1e-16_ohm_m2": 7.77, "resistivity_times_mean_free_path_along_worst_axis_1e-16_ohm_m2": 20.7}, "ground_state": {"method": "r²SCAN", "program": "dft", "energy_above_hull_meV_per_atom": 90, "magnetic_order": "none"}, "notes_on_the_results": {"notes": ["The plasma frequency is 5.93 eV along a, 5.41 along b and 3.57 along c, with a root mean square of 5.07. On their own k-mesh, these sums have 0.51 states per eV and atom at the Fermi level.", "The resistivity times λ is 7.77 × 10⁻¹⁶ Ω m² along a, 9.59 along b and 20.7 along c, with a harmonic mean of 10.7."]}, "run_times": {"this_property": ["r²SCAN single point with band energies, 3 runs (3 atoms, 960 k-points): from 13 s (bands at 249 k-points) to 20 s (bands at 320 k-points) on 4 vCPUs (Intel Xeon), summing to 49 s.", "BoltzTraP2, band interpolation and Boltzmann transport, 2 runs (3 atoms, 3 bands): 8 s (711 irreducible k-points) and 9 s (249 irreducible k-points) on 4 vCPUs (AMD EPYC).", "Together these used 4.4 vCPU-minutes."]}}